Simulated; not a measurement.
{"formula": "SrPd2In3", "space_group": "C2/m", "property": "relaxed structure and formation energy", "method": {"name": "r²SCAN", "program": "dft", "known_error": "On alloys and other crystals with few anions or none in our tests, it missed measured formation enthalpies by 0.05 eV per atom and volumes by 1.5% on average. Its competing phases and elements may have used any of our builds. Put on one zero, their energies agreed within 0.13 meV per atom in nine of ten, but about one magnetic run in fifty ended in another state."}, "notes": ["A learned potential took the relaxation's first steps, and DFT finished it. No distortion of lower symmetry was looked for, except any that an order of spins or orbitals brings, so the crystal may be unstable against one.", "The hull is built from a list of measured and predicted phases of these elements, in the same method. Most of those were relaxed by a learned potential and then loosely by DFT, which in a few left the potential's cell as it was.", "In our tests the cohesive energies of 22 transition metals missed by 0.4 eV per atom on average, and a compound carries its elements' errors in proportion.", "The states at the Fermi level are averaged over about 0.1 eV.", "A label such as Sr1 counts that element's sites, in the structure's order.", "The formation energy is relative to fcc Sr (ferromagnetic in r²SCAN, unlike the real metal; the moments lower that metal by about 8 meV per Sr atom), fcc Pd (ferromagnetic in r²SCAN, unlike the real metal; the moments lower that metal by about 10 meV per Pd atom) and tetragonal In.", "Our list of phases has no other structure of this formula, so none was compared."], "values": {"formation_energy_eV_per_atom": -0.625, "energy_above_hull_meV_per_atom": 37, "cohesive_energy_eV_per_atom": 3.49, "band_gap_eV": 0.0, "states_at_fermi_level_per_eV_per_atom": 0.41, "unenhanced_sommerfeld_coefficient_mJ_per_K2_per_mol_of_atoms": 0.96, "density_g_per_cm3": 7.67, "volume_Å3_per_atom": 23.28, "magnetic_order": "none", "dimensions_of_bonding": 3, "is_polar": false, "nearest_neighbours_Å": {"Pd–In": 2.65, "Sr–Pd": 3.38}, "neighbours": {"Sr1": "6 Pd (2 at 3.38 and 4 at 3.49 Å) and 10 In (4 at 3.42, 2 at 3.67 and 4 at 3.94 Å)", "Sr2": "6 Pd (2 at 3.41, 2 at 3.56 and 2 at 3.59 Å) and 11 In at 3.44 to 3.96 Å", "Pd1": "6 In at 2.77 to 2.86 Å and 3 Sr (1 at 3.38 and 2 at 3.41 Å)", "Pd2": "7 In at 2.65 to 2.85 Å, 1 Pd at 3.07 Å and 2 Sr at 3.59 Å", "Pd3": "5 In at 2.69 to 2.93 Å, 1 Pd at 3.07 Å and 4 Sr (2 at 3.49 and 2 at 3.56 Å)", "In1": "4 Pd (2 at 2.68 and 2 at 2.93 Å), 4 In at 3.05 Å and 4 Sr at 3.75 Å", "In2": "4 Pd (2 at 2.69 and 2 at 2.79 Å), 5 In (1 at 3.01, 2 at 3.05 and 2 at 3.45 Å) and 3 Sr (1 at 3.44, 1 at 3.67 and 1 at 3.82 Å)", "In3 and In5": "4 Pd at 2.65 to 2.85 Å, 5 In at 2.97 to 3.45 Å and 3 Sr at 3.42 to 3.96 Å", "In4": "4 Pd (1 at 2.75, 1 at 2.77 and 2 at 2.86 Å), 1 In at 2.97 Å and 5 Sr (2 at 3.54, 1 at 3.92 and 2 at 3.94 Å) [2 more In at 3.47 Å]"}, "lowest_mixture_of_other_formulas": [{"formula": "SrPdIn2", "space_group": "Cmcm", "share_of_atoms": 0.556, "formation_energy_eV_per_atom": -0.697, "structure_is_from": "the Materials Project"}, {"formula": "Pd2In3", "space_group": "P-3m1", "share_of_atoms": 0.278, "formation_energy_eV_per_atom": -0.556, "structure_is_from": "the Materials Project"}, {"formula": "SrPd3In2", "space_group": "P6mm", "share_of_atoms": 0.167, "formation_energy_eV_per_atom": -0.719, "structure_is_from": "our own calculations"}], "energy_above_that_mixture_meV_per_atom": 37}, "structure": {"cell": {"a": 17.825, "b": 4.503, "c": 11.055, "beta": 109.16}, "sites": [["Sr", "2a", 0, 0, 0], ["Sr", "4i", 0.1592, 0, 0.7069], ["Pd", "4i", 0.2002, 0, 0.1286], ["Pd", "4i", 0.3645, 0, 0.556], ["Pd", "4i", 0.4761, 0, 0.2252], ["In", "2d", 0, 0.5, 0.5], ["In", "4i", 0.0423, 0, 0.3484], ["In", "4i", 0.218, 0, 0.3911], ["In", "4i", 0.3285, 0, 0.04], ["In", "4i", 0.3724, 0, 0.8033]], "relaxed_in": "r²SCAN", "before_relaxation": {"source": "a calculated one from the Alexandria database", "space_group": "C2/m", "cell": {"a": 18.037, "b": 4.501, "c": 11.204, "beta": 109.07}, "sites": [["Sr", "2a", 0, 0, 0], ["Sr", "4i", 0.1591, 0, 0.7064], ["Pd", "4i", 0.2007, 0, 0.1302], ["Pd", "4i", 0.3644, 0, 0.5547], ["Pd", "4i", 0.4743, 0, 0.2227], ["In", "2d", 0, 0.5, 0.5], ["In", "4i", 0.0418, 0, 0.3472], ["In", "4i", 0.2182, 0, 0.3909], ["In", "4i", 0.328, 0, 0.04], ["In", "4i", 0.3739, 0, 0.8039]]}}, "notes_on_the_results": {"notes": ["The relaxed crystal is itself among the listed phases, one from Alexandria.", "No lower state came from starting with parallel or opposed spins."]}, "run_times": {"relaxation_and_ground_state": ["The learned potential PET-MAD, first guess at the structure, which DFT may not use (18 atoms): 21 s on 4 vCPUs (AMD EPYC).", "r²SCAN single point (18 atoms, 24 k-points, spin-polarised): 39 s on 4 vCPUs (Intel Xeon).", "r²SCAN single point, 11 runs (18 atoms): from 17 s (96 k-points, light settings) to 45 s (96 k-points, spin-polarised, light settings) on 16 vCPUs (Intel Xeon), summing to 5.0 min.", "r²SCAN relaxation, 2 runs (18 atoms): 39 s (108 k-points, 5 steps) and 78 s (225 k-points, 4 steps) on 16 vCPUs (Intel Xeon).", "r²SCAN single point with band energies (18 atoms, 120 k-points, bands at 138 k-points): 45 s on 16 vCPUs (Intel Xeon).", "Together these used 2.1 vCPU-hours."]}}